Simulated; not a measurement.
{"formula": "Na2Ni2MnO6", "space_group": "C2/m", "property": "magnetocrystalline anisotropy and orbital moments", "method": {"name": "r²SCAN with spin–orbit coupling, by second variation with a local stand-in for r²SCAN's exchange–correlation kernel in the spins' response", "program": "dft", "known_error": "Our tests hardly cover such a crystal, and so don't give its error."}, "notes": ["In the calculated order, spins are opposed in all of the Mn–Ni pairs at 2.81 Å and in none at 2.93 Å. The real crystal's pattern can be another.", "Orbital moments are means over a site's atoms, within atomic spheres, in second variation, and positive where parallel to the atom's spin.", "The finest k-mesh has 600 points, with 133 empty bands and a smearing of 0.05 eV.", "The anisotropy is for 0 K, and includes the dipolar energy. We haven't tested the orbital moments against measurements.", "An element's sites are numbered as they come in the structure.", "The remaining notes are on the crystal's structure and ground state.", "In our tests on oxides, the gap in r²SCAN with a U missed measured ones by 0.5 eV on average, and was about as often too wide as too narrow.", "r²SCAN+U can choose the wrong magnetic order, or give one to a crystal that really has none."], "caution": "Some of these results are doubtful; see the notes after them.", "structure": {"cell": {"a": 5.142, "b": 8.433, "c": 5.726, "beta": 109.51}, "sites": [["Na", "4g", 0, 0.1733, 0], ["Ni", "4h", 0, 0.3336, 0.5], ["Mn", "2c", 0, 0, 0.5], ["O", "4i", 0.2609, 0, 0.3216], ["O", "8j", 0.2112, 0.1679, 0.6919]], "relaxed_in": "r²SCAN+U (U = 2.4 eV on Ni and 1.7 eV on Mn)", "starting_structure": "a calculated one from the Open Quantum Materials Database"}, "values": {"anisotropy_constant_MJ_per_m3": 0.27, "anisotropy_energy_meV_per_magnetic_atom": 0.066, "easy_axis": "[1 0 −0.54]", "hard_axis": "b", "direction_is_clear_of_the_known_error": null, "orbital_moments_μB": {"spins along [1 0 −0.54]": {"Ni": 0.014, "Mn": -0.014}, "spins along [0.87 0 1]": {"Ni": 0.054, "Mn": -0.014}}}, "ground_state": {"method": "r²SCAN+U", "program": "dft", "energy_above_hull_meV_per_atom": 1, "magnetic_order": "antiferromagnetic"}, "notes_on_the_results": {"notes": ["These values may be far off, even in sign, since it is an insulator whose Ni has 4 of one spin's d orbitals, and 3 of the other's, over 80% full.", "Spin–orbit coupling is added to the collinear state by second variation. In r²SCAN the spin moments within atomic spheres are Ni ±0.86, Mn ±2.50, O2 ±0.14 μB. This calculation leaves out the U, so its moments and gap differ from the ground state's. The magnetic atoms are taken to be those of Ni and Mn. Without spin–orbit coupling, and on a rough k-mesh, the gap is about 0.7 eV.", "The easiest direction comes out as [1 0 −0.54]. Spins along [0.87 0 1] cost 0.066 meV per magnetic atom more, and along b, the hardest, 0.072. The barrier between the first two is K = 0.271 MJ/m³. In our tests on insulators semilocal functionals have missed by as much as this K, so which direction is easiest is in some doubt.", "In meV per magnetic atom, the energy along [0.87 0 1] less that along [1 0 −0.54] is made of +0.057 from spin–orbit coupling in second variation and +0.009 from the dipolar fields of every atom's moment, an anion's too (without a sample's shape). Half the change in each element's spin–orbit energy is Na +0.000, Ni +0.067, Mn −0.007, O +0.000. That splits what two elements cause together equally between them, and would add up to the first part if second order were exact.", "The DFT code's own check of how the spins respond is poor here, so second variation may be far off a self-consistent result."]}, "run_times": {"this_property": ["r²SCAN single point with force-theorem magnetic anisotropy, 2 runs (22 atoms, 75 k-points, spin-polarised): 84 s and 3.0 min (600-point k-mesh for the non-self-consistent bands) on 16 vCPUs (Intel Xeon).", "pymatgen, Ewald sums of magnetic dipoles: 1 s on 4 vCPUs (Intel Xeon).", "Together these used 71 vCPU-minutes."]}}